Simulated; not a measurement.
{"material": "TaNi₂ on GaP(001)", "family": "metallic compounds on III–V and II–VI semiconductors", "design": {"semiconductor": "GaP", "face": "(001)", "contact": "TaNi2"}, "name": "TaNi₂ on GaP(001)", "semiconductor": "GaP", "semiconductor_face": "(001)", "contact": "TaNi2", "contact_structure": "relaxed from COD 1522278", "contact_space_group": "I4/mmm", "spin": "none, so any magnetic order is left out", "terminating_element": null, "segregated_element": null, "method": "Periodic cells of alternating semiconductor and contact, each with two interfaces and its own orientation of the contact, which takes the strain. The learned potential PET-MAD chose each cell's endings and arrangement. Our DFT code then relaxed all but the semiconductor's middle in r²SCAN (PAW, 480 eV). A barrier joins r²SCAN's Fermi level to the bulk's HSE06 band edges through the electrostatic potential in that middle, with spin–orbit coupling in the valence edge. It and the interface energy are means of the cell's two interfaces. The interface energy is against the bulk semiconductor and the strained contact, whose strain energy is the learned potential's, at the chemical potentials given, and against the pure element for any added atoms. A relaxation has settled once its forces are under 0.12 eV/Å and the next step promises under 0.03 eV, or once they are under 0.35 eV/Å and two steps have gained under 0.03 eV.", "check_against_measurements": {"summary": "This method failed its comparison with measurements on such contacts. Against 47 published barriers of cleanly laid contacts on III–V crystals, nearly all pure metals and two on an antimony-covered face, it was 0.30 eV off (root mean square), and 0.19 eV too low on average. The difference between two contacts on one crystal was 0.22 eV off, which is worse than the 0.17 eV of predicting none, though the difference between two semiconductors under one metal did beat that. These compounds, the ordered alloys and interface energies are unchecked. So these values are this method's, and aren't known to be a real contact's.", "properties": {}}, "notes": ["every interface is clean and at 0 K; the search lets the outer 3 to 4 Å of each crystal mix, which for a reactive metal can take up most or all of the contact, as that may be only 11 Å thick", "the search is short and can miss the lowest arrangement, and the barriers have no image lowering or band bending", "the k-mesh is shifted to leave out the zone's centre, so states at a band's very edge aren't sampled; a negative barrier means that the Fermi level lies in the band, and its size is rough", "VASP supplied the band edges' small steps from the k-mesh to the true extrema, and the spin–orbit shift"], "caution": "Some of these results are doubtful; see the notes after them.", "electron_barrier_eV": 1.12, "hole_barrier_eV": 1.11, "hse06_band_gap_eV": 2.23, "interface_energy_J_per_m2": 0.87, "values_are": "means over the cells", "cells_without_a_result": 0, "barrier_standard_error_eV": 0.12, "barrier_standard_error_is": "from the difference between a cell's two interfaces", "chemical_potentials_against_the_elements_eV": {"Ga": -0.53, "P": -0.53, "Ta": -0.48, "Ni": -0.24}, "cells": [{"contact_face": "(110)", "contact_strains_percent": [2.9, -0.5], "area_angstrom2": 89.1, "formula": "Ga48Ni62P54Ta30", "electron_barrier_eV": 0.97, "hole_barrier_eV": 1.26, "interface_energy_J_per_m2": 0.92, "rough_electron_barriers_at_the_semiconductors_upper_and_lower_faces_from_the_field_in_its_middle_eV": [1.14, 0.8], "k_mesh": [4, 2, 1], "largest_force_eV_per_angstrom": 0.044, "relaxation_settled": true, "thickest_mixed_layer_angstrom": 0.4, "contact_atoms": 92, "contact_atoms_over_3.6_angstrom_from_the_semiconductors": 60, "structure_from_the_learned_potential": {"lattice_angstrom": [[-7.707, 0.0, 0.0], [-3.854, -11.561, 0.0], [-1.831, 3.153, 36.352]], "species": ["Ta", "Ta", "Ta", "Ta", "Ta", "Ni", "Ni", "Ni", "Ni", "Ni", "Ni", "Ni", "Ni", "Ni", "Ni", "Ni", "Ni", "Ni", "Ni", "Ni", "Ni", "Ni", "Ni", "Ta", "Ta", "Ta", "Ta", "Ta", "Ni", "Ni", "P", "P", "P", "P", "P", "P", "Ga", "Ga", "Ga", "Ga", "Ga", "Ga", "P", "P", "P", "P", "P", "P", "Ga", "Ga", "Ga", "Ga", "Ga", "Ga", "P", "P", "P", "P", "P", "P", "Ga", "Ga", "Ga", "Ga", "Ga", "Ga", "P", "P", "P", "P", "P", "P", "Ga", "Ga", "Ga", "Ga", "Ga", "Ga", "P", "P", "P", "P", "P", "P", "Ga", "Ga", "Ga", "Ga", "Ga", "Ga", "P", "P", "P", "P", "P", "P", "Ga", "Ga", "Ga", "Ga", "Ga", "Ga", "P", "P", "P", "P", "P", "P", "Ga", "Ga", "Ga", "Ga", "Ga", "Ga", "P", "P", "P", "P", "P", "P", "Ga", "Ga", "Ga", "Ga", "Ga", "Ga", "Ni", "Ni", "P", "P", "P", "P", "P", "P", "Ta", "Ta", "Ta", "Ta", "Ta", "Ni", "Ni", "Ni", "Ni", "Ni", "Ni", "Ni", "Ni", "Ni", "Ni", "Ni", "Ni", "Ni", "Ni", "Ni", "Ni", "Ni", "Ni", "Ni", "Ni", "Ta", "Ta", "Ta", "Ta", "Ta", "Ta", "Ta", "Ta", "Ta", "Ta", "Ni", "Ni", "Ni", "Ni", "Ni", "Ni", "Ni", "Ni", "Ni", "Ni", "Ta", "Ta", "Ta", "Ta", "Ta", "Ni", "Ni", "Ni", "Ni", "Ni", "Ni", "Ni", "Ni", "Ni", "Ni"], "cartesian_positions_angstrom": [[-7.434, -7.464, -14.238], [-3.577, -0.526, -14.237], [-3.58, -9.782, -14.19], [-7.465, -2.854, -14.167], [-3.563, -5.146, -14.15], [-4.806, -7.556, -14.135], [-8.692, -9.844, -14.143], [-0.965, -0.609, -14.093], [-6.07, -0.573, -14.118], [-4.846, -2.92, -14.181], [-6.063, -5.201, -14.152], [-9.922, -7.492, -14.076], [-6.088, -9.807, -14.131], [-8.686, -5.172, -14.004], [-2.279, -2.877, -13.935], [-4.569, -1.504, -12.165], [-4.502, -6.244, -12.104], [-7.07, -1.477, -12.091], [-6.989, -6.239, -12.13], [-8.394, -8.438, -12.098], [-4.47, -10.838, -12.05], [-3.234, -8.44, -12.05], [-7.017, -10.867, -12.082], [-9.559, -10.816, -11.914], [-5.719, -3.925, -11.972], [-5.771, -8.557, -11.92], [-9.553, -6.237, -11.847], [-1.916, -1.541, -11.843], [-8.267, -3.85, -11.748], [-3.225, -3.908, -11.718], [-7.713, -9.631, -10.352], [-3.85, -9.641, -10.317], [-3.902, -2.262, -10.269], [-7.659, -5.446, -10.232], [-3.811, -5.51, -10.217], [-7.738, -2.258, -10.212], [-5.793, -9.623, -8.89], [-9.623, -9.646, -8.885], [-1.977, -1.94, -8.849], [-9.585, -5.774, -8.834], [-5.793, -2.012, -8.812], [-5.754, -5.704, -8.803], [-5.776, -7.692, -7.53], [-5.786, -0.024, -7.533], [-5.795, -11.556, -7.53], [-9.622, -7.72, -7.517], [-1.932, -3.853, -7.47], [-5.774, -3.855, -7.38], [-7.695, -7.704, -6.128], [-7.723, -3.851, -6.09], [-3.853, -7.702, -6.133], [-3.836, -3.853, -6.084], [-3.864, -0.003, -6.131], [-7.712, -0.004, -6.137], [-7.708, -5.781, -4.769], [-7.708, -1.927, -4.769], [-3.854, -5.781, -4.769], [-3.854, -1.927, -4.769], [-7.708, -9.634, -4.769], [-3.854, -9.634, -4.769], [-5.781, -9.634, -3.406], [-5.781, -5.781, -3.406], [-9.634, -9.634, -3.406], [-1.927, -5.781, -3.406], [-1.927, -1.927, -3.406], [-5.781, -1.927, -3.406], [-5.781, -7.708, -2.044], [-5.781, -3.854, -2.044], [-9.634, -7.708, -2.044], [-1.927, -3.854, -2.044], [-1.927, 0.0, -2.044], [-5.781, 0.0, -2.044], [-3.854, -11.561, -0.681], [-3.854, -7.708, -0.681], [-7.708, -11.561, -0.681], [-7.708, -7.708, -0.681], [-7.708, -3.854, -0.681], [-3.854, -3.854, -0.681], [-3.854, -9.634, 0.681], [-3.854, -5.781, 0.681], [-7.708, -9.634, 0.681], [-7.708, -5.781, 0.681], [-7.708, -1.927, 0.681], [-3.854, -1.927, 0.681], [-5.781, -1.927, 2.044], [-9.634, -9.634, 2.044], [-1.927, -1.927, 2.044], [-5.781, -9.634, 2.044], [-5.781, -5.781, 2.044], [-9.634, -5.781, 2.044], [-5.781, 0.0, 3.406], [-9.634, -7.708, 3.406], [-1.927, 0.0, 3.406], [-5.781, -7.708, 3.406], [-5.781, -3.854, 3.406], [-1.927, -3.854, 3.406], [-3.854, -3.854, 4.769], [-7.708, -11.561, 4.769], [-7.708, -3.854, 4.769], [-3.854, -11.561, 4.769], [-3.854, -7.708, 4.769], [-7.708, -7.708, 4.769], [-3.853, -1.923, 6.12], [-7.712, -9.62, 6.151], [-7.708, -1.922, 6.113], [-3.854, -9.62, 6.144], [-3.859, -5.801, 6.147], [-7.704, -5.803, 6.144], [-5.783, -1.928, 7.455], [-1.921, -1.906, 7.462], [-9.632, -5.795, 7.497], [-9.64, -9.595, 7.515], [-5.784, -5.83, 7.517], [-5.778, -9.61, 7.512], [-5.784, -3.872, 8.794], [-1.913, -3.84, 8.796], [-9.645, -11.55, 8.814], [-5.776, -11.558, 8.856], [-9.649, -7.678, 8.946], [-5.782, -7.754, 9.003], [-3.852, -3.806, 10.111], [-7.698, -3.804, 10.151], [-7.736, -11.518, 10.182], [-11.534, -11.51, 10.216], [-7.757, -7.548, 10.362], [-3.816, -7.519, 10.392], [-5.763, -8.738, 11.355], [-1.89, -1.331, 11.386], [-4.015, -1.927, 11.489], [-7.482, -1.933, 11.544], [-7.781, -9.687, 11.686], [-3.736, -9.666, 11.706], [-3.784, -5.51, 11.719], [-7.614, -5.574, 11.711], [-5.684, -11.067, 13.196], [-5.676, -6.484, 13.212], [-1.872, -4.236, 13.245], [-9.586, -8.83, 13.317], [-5.704, -1.852, 13.346], [-3.144, -1.821, 13.496], [-7.036, -4.134, 13.502], [-4.489, -4.12, 13.512], [-8.281, -11.065, 13.52], [-10.862, -11.101, 13.506], [-0.679, -1.82, 13.524], [-7.03, -8.706, 13.552], [-4.533, -8.712, 13.589], [-3.104, -6.535, 13.578], [-8.356, -6.479, 13.566], [-2.153, -0.852, 15.51], [-8.606, -3.227, 15.508], [-4.753, -5.52, 15.552], [-2.143, -5.464, 15.543], [-6.01, -7.778, 15.568], [-6.011, -3.164, 15.571], [-9.862, -10.097, 15.546], [-4.737, -0.888, 15.58], [-4.758, -10.155, 15.578], [-8.584, -7.855, 15.55], [-3.497, -3.146, 15.611], [-7.338, -10.098, 15.633], [-7.331, -5.46, 15.619], [-7.366, -0.836, 15.617], [-3.503, -7.777, 15.66], [-5.444, -6.611, 17.799], [-1.594, -4.301, 17.771], [-5.444, -1.99, 17.805], [-5.454, -11.249, 17.796], [-9.295, -8.935, 17.782], [-8.022, -11.241, 17.823], [-4.164, -8.943, 17.815], [-8.012, -6.614, 17.758], [-4.16, -4.302, 17.794], [-8.018, -1.996, 17.757], [-6.73, -8.927, 17.822], [-2.874, -6.608, 17.802], [-6.73, -4.295, 17.81], [-2.88, -1.982, 17.798], [-10.595, -11.238, 17.768], [-3.55, -7.764, 19.986], [-7.401, -5.456, 19.977], [-3.544, -3.124, 20.014], [-7.404, -0.829, 19.974], [-7.403, -10.095, 20.022], [-2.286, -0.819, 20.03], [-10.001, -10.058, 19.958], [-6.149, -7.748, 20.027], [-2.298, -5.427, 19.981], [-6.142, -3.106, 20.034], [-4.872, -10.056, 20.014], [-8.714, -7.73, 19.957], [-4.863, -5.414, 20.012], [-8.709, -3.116, 19.947], [-4.855, -0.794, 20.068]]}, "structure_relaxed_in_r2scan": {"lattice_angstrom": [[-7.707, 0.0, 0.0], [-3.854, -11.561, 0.0], [-1.845, 3.197, 36.391]], "species": ["Ta", "Ta", "Ta", "Ta", "Ta", "Ni", "Ni", "Ni", "Ni", "Ni", "Ni", "Ni", "Ni", "Ni", "Ni", "Ni", "Ni", "Ni", "Ni", "Ni", "Ni", "Ni", "Ni", "Ta", "Ta", "Ta", "Ta", "Ta", "Ni", "Ni", "P", "P", "P", "P", "P", "P", "Ga", "Ga", "Ga", "Ga", "Ga", "Ga", "P", "P", "P", "P", "P", "P", "Ga", "Ga", "Ga", "Ga", "Ga", "Ga", "P", "P", "P", "P", "P", "P", "Ga", "Ga", "Ga", "Ga", "Ga", "Ga", "P", "P", "P", "P", "P", "P", "Ga", "Ga", "Ga", "Ga", "Ga", "Ga", "P", "P", "P", "P", "P", "P", "Ga", "Ga", "Ga", "Ga", "Ga", "Ga", "P", "P", "P", "P", "P", "P", "Ga", "Ga", "Ga", "Ga", "Ga", "Ga", "P", "P", "P", "P", "P", "P", "Ga", "Ga", "Ga", "Ga", "Ga", "Ga", "P", "P", "P", "P", "P", "P", "Ga", "Ga", "Ga", "Ga", "Ga", "Ga", "Ni", "Ni", "P", "P", "P", "P", "P", "P", "Ta", "Ta", "Ta", "Ta", "Ta", "Ni", "Ni", "Ni", "Ni", "Ni", "Ni", "Ni", "Ni", "Ni", "Ni", "Ni", "Ni", "Ni", "Ni", "Ni", "Ni", "Ni", "Ni", "Ni", "Ni", "Ta", "Ta", "Ta", "Ta", "Ta", "Ta", "Ta", "Ta", "Ta", "Ta", "Ni", "Ni", "Ni", "Ni", "Ni", "Ni", "Ni", "Ni", "Ni", "Ni", "Ta", "Ta", "Ta", "Ta", "Ta", "Ni", "Ni", "Ni", "Ni", "Ni", "Ni", "Ni", "Ni", "Ni", "Ni"], "cartesian_positions_angstrom": [[-7.467, -7.475, -14.272], [-3.597, -0.514, -14.263], [-3.602, -9.78, -14.208], [-7.5, -2.857, -14.199], [-3.582, -5.141, -14.167], [-4.835, -7.546, -14.148], [-8.732, -9.831, -14.154], [-0.995, -0.599, -14.108], [-6.091, -0.576, -14.164], [-4.9, -2.903, -14.175], [-6.081, -5.204, -14.177], [-9.964, -7.475, -14.093], [-6.12, -9.784, -14.141], [-8.727, -5.156, -13.999], [-2.32, -2.858, -13.901], [-4.558, -1.521, -12.172], [-4.475, -6.279, -12.112], [-7.061, -1.469, -12.128], [-6.977, -6.246, -12.15], [-8.382, -8.461, -12.123], [-4.454, -10.847, -12.054], [-3.218, -8.455, -12.062], [-7.015, -10.848, -12.115], [-9.538, -10.842, -11.947], [-5.716, -3.923, -12.016], [-5.777, -8.529, -11.944], [-9.519, -6.264, -11.849], [-1.938, -1.506, -11.842], [-8.235, -3.837, -11.761], [-3.242, -3.935, -11.723], [-7.724, -9.631, -10.352], [-3.849, -9.635, -10.33], [-3.911, -2.31, -10.279], [-7.621, -5.419, -10.255], [-3.822, -5.519, -10.238], [-7.694, -2.238, -10.255], [-5.798, -9.609, -8.914], [-9.627, -9.658, -8.897], [-1.963, -1.939, -8.88], [-9.569, -5.781, -8.867], [-5.786, -2.025, -8.807], [-5.738, -5.686, -8.8], [-5.774, -7.686, -7.534], [-5.785, -0.028, -7.533], [-5.79, -11.549, -7.545], [-9.625, -7.725, -7.528], [-1.923, -3.856, -7.5], [-5.772, -3.853, -7.367], [-7.7, -7.705, -6.145], [-7.731, -3.853, -6.101], [-3.849, -7.704, -6.147], [-3.82, -3.854, -6.098], [-3.858, -0.004, -6.148], [-7.714, -0.005, -6.151], [-7.708, -5.781, -4.769], [-7.708, -1.927, -4.769], [-3.854, -5.781, -4.769], [-3.854, -1.927, -4.769], [-7.708, -9.634, -4.769], [-3.854, -9.634, -4.769], [-5.781, -9.634, -3.406], [-5.781, -5.781, -3.406], [-9.634, -9.634, -3.406], [-1.927, -5.781, -3.406], [-1.927, -1.927, -3.406], [-5.781, -1.927, -3.406], [-5.781, -7.708, -2.044], [-5.781, -3.854, -2.044], [-9.634, -7.708, -2.044], [-1.927, -3.854, -2.044], [-1.927, 0.0, -2.044], [-5.781, 0.0, -2.044], [-3.854, -11.561, -0.681], [-3.854, -7.708, -0.681], [-7.708, -11.561, -0.681], [-7.708, -7.708, -0.681], [-7.708, -3.854, -0.681], [-3.854, -3.854, -0.681], [-3.854, -9.634, 0.681], [-3.854, -5.781, 0.681], [-7.708, -9.634, 0.681], [-7.708, -5.781, 0.681], [-7.708, -1.927, 0.681], [-3.854, -1.927, 0.681], [-5.781, -1.927, 2.044], [-9.634, -9.634, 2.044], [-1.927, -1.927, 2.044], [-5.781, -9.634, 2.044], [-5.781, -5.781, 2.044], [-9.634, -5.781, 2.044], [-5.781, 0.0, 3.406], [-9.634, -7.708, 3.406], [-1.927, 0.0, 3.406], [-5.781, -7.708, 3.406], [-5.781, -3.854, 3.406], [-1.927, -3.854, 3.406], [-3.854, -3.854, 4.769], [-7.708, -11.561, 4.769], [-7.708, -3.854, 4.769], [-3.854, -11.561, 4.769], [-3.854, -7.708, 4.769], [-7.708, -7.708, 4.769], [-3.85, -1.928, 6.118], [-7.71, -9.628, 6.143], [-7.698, -1.924, 6.111], [-3.845, -9.627, 6.139], [-3.852, -5.803, 6.139], [-7.69, -5.803, 6.135], [-5.778, -1.937, 7.476], [-1.914, -1.936, 7.459], [-9.619, -5.816, 7.486], [-9.633, -9.622, 7.527], [-5.771, -5.84, 7.53], [-5.774, -9.624, 7.503], [-5.773, -3.883, 8.805], [-1.895, -3.87, 8.786], [-9.638, -11.572, 8.852], [-5.772, -11.579, 8.822], [-9.63, -7.697, 8.931], [-5.761, -7.774, 8.983], [-3.829, -3.847, 10.114], [-7.69, -3.864, 10.167], [-7.697, -11.534, 10.205], [-11.561, -11.519, 10.231], [-7.737, -7.589, 10.351], [-3.795, -7.536, 10.385], [-5.752, -8.786, 11.305], [-1.866, -1.348, 11.333], [-3.976, -1.981, 11.52], [-7.48, -1.99, 11.558], [-7.763, -9.724, 11.729], [-3.703, -9.674, 11.722], [-3.728, -5.536, 11.726], [-7.505, -5.646, 11.708], [-5.625, -11.061, 13.247], [-5.619, -6.462, 13.266], [-1.854, -4.216, 13.282], [-9.558, -8.822, 13.316], [-5.696, -1.804, 13.325], [-3.077, -1.846, 13.506], [-7.001, -4.117, 13.489], [-4.46, -4.101, 13.494], [-8.253, -11.077, 13.553], [-10.822, -11.07, 13.548], [-0.664, -1.809, 13.534], [-6.969, -8.722, 13.564], [-4.5, -8.699, 13.577], [-3.046, -6.546, 13.579], [-8.323, -6.472, 13.559], [-2.218, -0.784, 15.517], [-8.71, -3.157, 15.523], [-4.823, -5.454, 15.555], [-2.205, -5.403, 15.541], [-6.085, -7.698, 15.583], [-6.101, -3.081, 15.573], [-9.903, -10.039, 15.577], [-4.8, -0.837, 15.614], [-4.824, -10.096, 15.574], [-8.65, -7.792, 15.552], [-3.571, -3.1, 15.614], [-7.386, -10.038, 15.646], [-7.386, -5.4, 15.61], [-7.41, -0.786, 15.626], [-3.554, -7.739, 15.65], [-5.473, -6.571, 17.809], [-1.621, -4.256, 17.78], [-5.474, -1.945, 17.825], [-5.483, -11.212, 17.808], [-9.326, -8.884, 17.8], [-8.059, -11.199, 17.83], [-4.193, -8.909, 17.824], [-8.047, -6.567, 17.765], [-4.183, -4.269, 17.809], [-8.049, -1.958, 17.781], [-6.759, -8.879, 17.844], [-2.905, -6.567, 17.808], [-6.745, -4.252, 17.812], [-2.91, -1.937, 17.81], [-10.618, -11.196, 17.79], [-3.565, -7.728, 19.987], [-7.408, -5.416, 19.981], [-3.556, -3.099, 20.022], [-7.411, -0.789, 19.986], [-7.415, -10.058, 20.026], [-2.283, -0.809, 20.056], [-10.005, -10.034, 19.988], [-6.145, -7.726, 20.052], [-2.292, -5.414, 19.978], [-6.148, -3.077, 20.059], [-4.875, -10.034, 20.027], [-8.696, -7.701, 19.973], [-4.857, -5.385, 20.04], [-8.706, -3.087, 19.967], [-4.838, -0.761, 20.093]]}}, {"contact_face": "(110)", "contact_strains_percent": [4.0, -1.5], "area_angstrom2": 89.1, "formula": "Ga48Ni62P55Ta30", "electron_barrier_eV": 1.12, "hole_barrier_eV": 1.11, "interface_energy_J_per_m2": 0.86, "rough_electron_barriers_at_the_semiconductors_upper_and_lower_faces_from_the_field_in_its_middle_eV": [1.2, 1.05], "depth_of_the_deepest_atom_whose_bonding_differs_from_the_bulks_angstrom": 4.0, "k_mesh": [4, 2, 1], "largest_force_eV_per_angstrom": 0.068, "relaxation_settled": true, "thickest_mixed_layer_angstrom": 0.6, "contact_atoms": 92, "contact_atoms_over_3.6_angstrom_from_the_semiconductors": 60, "structure_from_the_learned_potential": {"lattice_angstrom": [[-7.707, 0.0, 0.0], [-3.854, -11.561, 0.0], [-3.817, -2.041, 36.418]], "species": ["Ta", "Ta", "Ta", "Ta", "Ni", "Ni", "Ni", "Ni", "Ta", "Ni", "Ni", "Ni", "Ni", "Ni", "Ni", "Ni", "Ni", "Ni", "Ni", "Ni", "Ni", "Ni", "Ni", "Ta", "Ni", "Ta", "Ta", "Ni", "Ta", "Ta", "P", "P", "P", "P", "P", "P", "Ni", "Ga", "Ga", "Ga", "Ga", "Ga", "Ga", "P", "P", "P", "P", "P", "P", "Ga", "Ga", "Ga", "Ga", "Ga", "Ga", "P", "P", "P", "P", "P", "P", "Ga", "Ga", "Ga", "Ga", "Ga", "Ga", "P", "P", "P", "P", "P", "P", "Ga", "Ga", "Ga", "Ga", "Ga", "Ga", "P", "P", "P", "P", "P", "P", "Ga", "Ga", "Ga", "Ga", "Ga", "Ga", "P", "P", "P", "P", "P", "P", "Ga", "Ga", "Ga", "Ga", "Ga", "Ga", "P", "P", "P", "P", "P", "P", "Ga", "Ga", "Ga", "Ga", "Ga", "Ga", "P", "P", "P", "P", "P", "P", "Ga", "Ga", "Ga", "Ga", "Ga", "Ga", "Ni", "P", "P", "P", "P", "P", "P", "P", "Ta", "Ta", "Ta", "Ta", "Ta", "Ni", "Ni", "Ni", "Ni", "Ni", "Ni", "Ni", "Ni", "Ni", "Ni", "Ni", "Ni", "Ni", "Ni", "Ni", "Ni", "Ni", "Ni", "Ni", "Ni", "Ta", "Ta", "Ta", "Ta", "Ta", "Ta", "Ta", "Ta", "Ta", "Ta", "Ni", "Ni", "Ni", "Ni", "Ni", "Ni", "Ni", "Ni", "Ni", "Ni", "Ta", "Ta", "Ta", "Ta", "Ta", "Ni", "Ni", "Ni", "Ni", "Ni", "Ni", "Ni", "Ni", "Ni", "Ni"], "cartesian_positions_angstrom": [[-1.964, -4.98, -14.259], [-9.669, -9.589, -14.253], [-1.957, -0.36, -14.246], [-5.819, -2.663, -14.25], [-3.238, -2.56, -14.209], [-7.093, -4.879, -14.163], [-4.547, -4.872, -14.155], [-7.079, -9.49, -14.205], [-5.814, -7.306, -14.044], [-4.538, -0.249, -14.17], [-8.402, -2.569, -14.194], [-4.546, -9.492, -14.199], [-7.087, -0.252, -14.167], [-3.235, -7.235, -13.99], [-8.395, -7.232, -13.98], [-8.389, -10.112, -12.177], [-10.944, -10.137, -12.175], [-3.24, -5.348, -12.156], [-8.414, -5.365, -12.145], [-4.525, -3.152, -12.122], [-3.221, -0.69, -12.106], [-7.098, -3.124, -12.129], [-0.688, -0.736, -12.097], [-5.811, -9.978, -11.948], [-7.125, -7.678, -11.748], [-5.799, -0.723, -11.963], [-1.981, -2.988, -11.957], [-4.488, -7.692, -11.726], [-5.818, -5.28, -11.88], [-9.671, -7.656, -11.827], [-3.902, -1.923, -10.383], [-7.651, -1.87, -10.339], [-7.743, -9.339, -10.278], [-3.839, -9.337, -10.278], [-3.908, -6.071, -10.239], [-7.77, -6.134, -10.185], [-8.292, -3.973, -10.044], [-1.973, -1.949, -8.952], [-5.79, -9.616, -8.881], [-2.03, -5.859, -8.79], [-5.813, -5.831, -8.821], [-5.751, -1.892, -8.872], [-9.642, -9.547, -8.819], [-1.914, -3.857, -7.536], [-5.778, -11.578, -7.562], [-5.781, -3.85, -7.531], [-9.622, -11.528, -7.521], [-5.786, -7.737, -7.457], [-9.647, -7.71, -7.378], [-7.697, -7.708, -6.087], [-7.702, -3.853, -6.13], [-3.876, -7.712, -6.082], [-3.858, -3.854, -6.133], [-3.836, 0.008, -6.141], [-7.71, 0.003, -6.146], [-7.708, -5.781, -4.769], [-7.708, -1.927, -4.769], [-3.854, -5.781, -4.769], [-3.854, -1.927, -4.769], [-7.708, -9.634, -4.769], [-3.854, -9.634, -4.769], [-5.781, -9.634, -3.406], [-5.781, -5.781, -3.406], [-9.634, -9.634, -3.406], [-1.927, -5.781, -3.406], [-1.927, -1.927, -3.406], [-5.781, -1.927, -3.406], [-5.781, -7.708, -2.044], [-5.781, -3.854, -2.044], [-9.634, -7.708, -2.044], [-1.927, -3.854, -2.044], [-1.927, 0.0, -2.044], [-5.781, 0.0, -2.044], [-3.854, -11.561, -0.681], [-3.854, -7.708, -0.681], [-7.708, -11.561, -0.681], [-7.708, -7.708, -0.681], [-7.708, -3.854, -0.681], [-3.854, -3.854, -0.681], [-3.854, -9.634, 0.681], [-3.854, -5.781, 0.681], [-7.708, -9.634, 0.681], [-7.708, -5.781, 0.681], [-7.708, -1.927, 0.681], [-3.854, -1.927, 0.681], [-5.781, -1.927, 2.044], [-9.634, -9.634, 2.044], [-1.927, -1.927, 2.044], [-5.781, -9.634, 2.044], [-5.781, -5.781, 2.044], [-9.634, -5.781, 2.044], [-5.781, 0.0, 3.406], [-9.634, -7.708, 3.406], [-1.927, 0.0, 3.406], [-5.781, -7.708, 3.406], [-5.781, -3.854, 3.406], [-1.927, -3.854, 3.406], [-3.854, -3.854, 4.769], [-7.708, -11.561, 4.769], [-7.708, -3.854, 4.769], [-3.854, -11.561, 4.769], [-3.854, -7.708, 4.769], [-7.708, -7.708, 4.769], [-3.844, -1.926, 6.109], [-7.71, -9.604, 6.162], [-7.717, -1.926, 6.109], [-3.856, -9.604, 6.162], [-3.847, -5.812, 6.139], [-7.716, -5.812, 6.139], [-5.78, -1.905, 7.426], [-1.926, -1.957, 7.472], [-5.781, -5.864, 7.482], [-9.634, -5.808, 7.516], [-9.636, -9.553, 7.536], [-5.782, -9.602, 7.533], [-5.779, -3.886, 8.702], [-9.634, -11.52, 8.783], [-1.926, -0.019, 8.806], [-1.924, -3.88, 8.829], [-5.783, -7.724, 9.011], [-9.638, -7.637, 9.064], [-3.924, -3.907, 10.095], [-7.631, -3.907, 10.097], [-3.864, -0.019, 10.119], [-7.695, -0.016, 10.12], [-7.664, -7.866, 10.467], [-3.9, -7.862, 10.469], [-9.627, -6.656, 11.366], [-7.44, -1.94, 11.416], [-4.117, -1.942, 11.416], [-3.923, -5.631, 11.729], [-7.628, -5.632, 11.732], [-3.876, -9.895, 11.767], [-7.675, -9.901, 11.767], [-1.924, -2.589, 11.906], [-9.631, -9.063, 13.279], [-5.776, -6.664, 13.328], [-5.778, -11.177, 13.351], [-1.925, -4.626, 13.329], [-5.779, -2.067, 13.36], [-3.204, -1.916, 13.53], [-0.642, -1.918, 13.534], [-4.489, -4.294, 13.529], [-7.065, -4.295, 13.53], [-10.895, -11.266, 13.543], [-8.364, -11.265, 13.546], [-3.185, -6.792, 13.578], [-8.366, -6.79, 13.579], [-7.016, -8.88, 13.641], [-4.538, -8.88, 13.643], [-0.664, -0.233, 15.558], [-3.182, -0.236, 15.558], [-4.517, -7.17, 15.589], [-7.037, -7.17, 15.589], [-4.495, -2.565, 15.585], [-8.364, -9.471, 15.664], [-7.059, -2.566, 15.586], [-3.19, -9.472, 15.665], [-8.365, -4.873, 15.594], [-3.188, -4.875, 15.596], [-5.778, -4.77, 15.65], [-1.924, -2.484, 15.653], [-5.778, -0.123, 15.654], [-9.631, -7.113, 15.698], [-5.778, -9.401, 15.767], [-1.924, -0.03, 17.825], [-5.778, -2.329, 17.809], [-1.925, -4.654, 17.818], [-5.779, -6.954, 17.826], [-9.632, -9.283, 17.901], [-7.078, 0.097, 17.813], [-3.219, -2.212, 17.822], [-7.074, -4.52, 17.822], [-3.223, -6.84, 17.846], [-7.08, -9.157, 17.945], [-4.477, 0.095, 17.812], [-8.336, -2.215, 17.823], [-4.481, -4.522, 17.823], [-8.334, -6.844, 17.848], [-4.475, -9.16, 17.946], [-1.924, -2.54, 20.014], [-5.778, -4.848, 20.006], [-9.634, -7.191, 20.059], [-5.778, -9.473, 20.114], [-5.778, -0.219, 20.012], [-7.078, -2.667, 20.004], [-3.221, -4.99, 20.0], [-7.076, -7.289, 20.006], [-3.218, -9.591, 20.17], [-3.222, -0.354, 19.993], [-4.474, -2.666, 20.003], [-8.336, -4.99, 19.998], [-4.483, -7.288, 20.002], [-8.337, -9.593, 20.167], [-0.624, -0.353, 19.995]]}, "structure_relaxed_in_r2scan": {"lattice_angstrom": [[-7.707, 0.0, 0.0], [-3.854, -11.561, 0.0], [-3.809, -1.912, 36.483]], "species": ["Ta", "Ta", "Ta", "Ta", "Ni", "Ni", "Ni", "Ni", "Ta", "Ni", "Ni", "Ni", "Ni", "Ni", "Ni", "Ni", "Ni", "Ni", "Ni", "Ni", "Ni", "Ni", "Ni", "Ta", "Ni", "Ta", "Ta", "Ni", "Ta", "Ta", "P", "P", "P", "P", "P", "P", "Ni", "Ga", "Ga", "Ga", "Ga", "Ga", "Ga", "P", "P", "P", "P", "P", "P", "Ga", "Ga", "Ga", "Ga", "Ga", "Ga", "P", "P", "P", "P", "P", "P", "Ga", "Ga", "Ga", "Ga", "Ga", "Ga", "P", "P", "P", "P", "P", "P", "Ga", "Ga", "Ga", "Ga", "Ga", "Ga", "P", "P", "P", "P", "P", "P", "Ga", "Ga", "Ga", "Ga", "Ga", "Ga", "P", "P", "P", "P", "P", "P", "Ga", "Ga", "Ga", "Ga", "Ga", "Ga", "P", "P", "P", "P", "P", "P", "Ga", "Ga", "Ga", "Ga", "Ga", "Ga", "P", "P", "P", "P", "P", "P", "Ga", "Ga", "Ga", "Ga", "Ga", "Ga", "Ni", "P", "P", "P", "P", "P", "P", "P", "Ta", "Ta", "Ta", "Ta", "Ta", "Ni", "Ni", "Ni", "Ni", "Ni", "Ni", "Ni", "Ni", "Ni", "Ni", "Ni", "Ni", "Ni", "Ni", "Ni", "Ni", "Ni", "Ni", "Ni", "Ni", "Ta", "Ta", "Ta", "Ta", "Ta", "Ta", "Ta", "Ta", "Ta", "Ta", "Ni", "Ni", "Ni", "Ni", "Ni", "Ni", "Ni", "Ni", "Ni", "Ni", "Ta", "Ta", "Ta", "Ta", "Ta", "Ni", "Ni", "Ni", "Ni", "Ni", "Ni", "Ni", "Ni", "Ni", "Ni"], "cartesian_positions_angstrom": [[-1.977, -5.083, -14.267], [-9.676, -9.692, -14.289], [-1.968, -0.475, -14.268], [-5.832, -2.747, -14.267], [-3.243, -2.703, -14.217], [-7.095, -4.979, -14.163], [-4.568, -4.987, -14.176], [-7.08, -9.601, -14.233], [-5.816, -7.409, -14.054], [-4.553, -0.36, -14.211], [-8.421, -2.702, -14.208], [-4.56, -9.611, -14.236], [-7.089, -0.362, -14.209], [-3.238, -7.357, -14.012], [-8.404, -7.343, -14.017], [-8.394, -10.052, -12.204], [-10.954, -10.075, -12.201], [-3.268, -5.33, -12.165], [-8.442, -5.318, -12.13], [-4.543, -3.116, -12.14], [-3.239, -0.661, -12.13], [-7.107, -3.093, -12.144], [-0.683, -0.717, -12.129], [-5.814, -9.976, -12.006], [-7.152, -7.657, -11.748], [-5.807, -0.663, -12.013], [-1.999, -2.977, -11.982], [-4.469, -7.671, -11.722], [-5.839, -5.237, -11.924], [-9.672, -7.619, -11.864], [-3.9, -1.908, -10.381], [-7.651, -1.834, -10.332], [-7.73, -9.321, -10.285], [-3.857, -9.317, -10.281], [-3.912, -6.074, -10.247], [-7.741, -6.131, -10.194], [-8.282, -3.952, -10.05], [-1.969, -1.911, -8.964], [-5.791, -9.598, -8.88], [-2.009, -5.848, -8.828], [-5.799, -5.82, -8.812], [-5.744, -1.889, -8.885], [-9.641, -9.522, -8.838], [-1.899, -3.839, -7.557], [-5.778, -11.562, -7.555], [-5.774, -3.837, -7.526], [-9.623, -11.514, -7.535], [-5.788, -7.725, -7.452], [-9.645, -7.689, -7.389], [-7.7, -7.707, -6.095], [-7.697, -3.853, -6.144], [-3.875, -7.711, -6.092], [-3.846, -3.858, -6.15], [-3.842, 0.01, -6.155], [-7.706, 0.006, -6.161], [-7.708, -5.781, -4.769], [-7.708, -1.927, -4.769], [-3.854, -5.781, -4.769], [-3.854, -1.927, -4.769], [-7.708, -9.634, -4.769], [-3.854, -9.634, -4.769], [-5.781, -9.634, -3.406], [-5.781, -5.781, -3.406], [-9.634, -9.634, -3.406], [-1.927, -5.781, -3.406], [-1.927, -1.927, -3.406], [-5.781, -1.927, -3.406], [-5.781, -7.708, -2.044], [-5.781, -3.854, -2.044], [-9.634, -7.708, -2.044], [-1.927, -3.854, -2.044], [-1.927, 0.0, -2.044], [-5.781, 0.0, -2.044], [-3.854, -11.561, -0.681], [-3.854, -7.708, -0.681], [-7.708, -11.561, -0.681], [-7.708, -7.708, -0.681], [-7.708, -3.854, -0.681], [-3.854, -3.854, -0.681], [-3.854, -9.634, 0.681], [-3.854, -5.781, 0.681], [-7.708, -9.634, 0.681], [-7.708, -5.781, 0.681], [-7.708, -1.927, 0.681], [-3.854, -1.927, 0.681], [-5.781, -1.927, 2.044], [-9.634, -9.634, 2.044], [-1.927, -1.927, 2.044], [-5.781, -9.634, 2.044], [-5.781, -5.781, 2.044], [-9.634, -5.781, 2.044], [-5.781, 0.0, 3.406], [-9.634, -7.708, 3.406], [-1.927, 0.0, 3.406], [-5.781, -7.708, 3.406], [-5.781, -3.854, 3.406], [-1.927, -3.854, 3.406], [-3.854, -3.854, 4.769], [-7.708, -11.561, 4.769], [-7.708, -3.854, 4.769], [-3.854, -11.561, 4.769], [-3.854, -7.708, 4.769], [-7.708, -7.708, 4.769], [-3.844, -1.928, 6.113], [-7.713, -9.613, 6.147], [-7.714, -1.928, 6.113], [-3.846, -9.613, 6.148], [-3.842, -5.806, 6.127], [-7.714, -5.805, 6.127], [-5.779, -1.916, 7.442], [-1.925, -1.951, 7.479], [-5.778, -5.859, 7.469], [-9.632, -5.822, 7.508], [-9.632, -9.58, 7.541], [-5.779, -9.618, 7.506], [-5.777, -3.897, 8.72], [-9.632, -11.544, 8.799], [-1.925, -0.01, 8.808], [-1.923, -3.892, 8.815], [-5.777, -7.731, 8.956], [-9.63, -7.658, 9.02], [-3.909, -3.971, 10.107], [-7.643, -3.97, 10.107], [-3.856, -0.009, 10.139], [-7.701, -0.007, 10.14], [-7.653, -7.87, 10.408], [-3.899, -7.869, 10.405], [-9.628, -6.717, 11.389], [-7.516, -1.96, 11.416], [-4.039, -1.962, 11.416], [-3.932, -5.691, 11.752], [-7.618, -5.687, 11.754], [-3.836, -9.858, 11.756], [-7.712, -9.861, 11.757], [-1.921, -2.672, 11.995], [-9.63, -9.144, 13.345], [-5.775, -6.719, 13.356], [-5.777, -11.18, 13.353], [-1.922, -4.708, 13.369], [-5.775, -2.159, 13.346], [-3.207, -1.964, 13.568], [-0.635, -1.968, 13.569], [-4.478, -4.373, 13.591], [-7.074, -4.373, 13.594], [-10.895, -11.354, 13.556], [-8.363, -11.353, 13.555], [-3.179, -6.873, 13.606], [-8.373, -6.873, 13.604], [-7.023, -8.958, 13.691], [-4.529, -8.959, 13.692], [-0.67, -0.172, 15.578], [-3.176, -0.176, 15.577], [-4.522, -7.114, 15.618], [-7.031, -7.113, 15.62], [-4.507, -2.518, 15.585], [-8.366, -9.417, 15.723], [-7.047, -2.521, 15.588], [-3.188, -9.42, 15.723], [-8.365, -4.828, 15.658], [-3.187, -4.823, 15.657], [-5.774, -4.731, 15.7], [-1.922, -2.453, 15.674], [-5.776, -0.071, 15.638], [-9.63, -7.068, 15.728], [-5.777, -9.345, 15.803], [-1.922, -0.02, 17.847], [-5.774, -2.303, 17.819], [-1.922, -4.645, 17.858], [-5.776, -6.941, 17.876], [-9.631, -9.276, 17.935], [-7.07, 0.089, 17.83], [-3.218, -2.218, 17.83], [-7.071, -4.516, 17.876], [-3.222, -6.848, 17.89], [-7.08, -9.158, 17.994], [-4.481, 0.091, 17.832], [-8.334, -2.212, 17.831], [-4.482, -4.516, 17.876], [-8.333, -6.843, 17.889], [-4.475, -9.158, 17.996], [-1.924, -2.476, 20.028], [-5.78, -4.779, 20.056], [-9.638, -7.13, 20.106], [-5.778, -9.412, 20.146], [-5.779, -0.16, 20.048], [-7.074, -2.572, 20.016], [-3.225, -4.916, 20.044], [-7.077, -7.207, 20.054], [-3.211, -9.506, 20.22], [-3.224, -0.269, 20.016], [-4.48, -2.578, 20.019], [-8.339, -4.915, 20.042], [-4.484, -7.215, 20.061], [-8.341, -9.507, 20.214], [-0.622, -0.268, 20.019]]}}, {"contact_face": "(001)", "contact_strains_percent": [-3.1, -3.1], "area_angstrom2": 74.3, "formula": "Ga40Ni65P46Ta25", "electron_barrier_eV": 1.19, "hole_barrier_eV": 1.04, "interface_energy_J_per_m2": 1.09, "rough_electron_barriers_at_the_semiconductors_upper_and_lower_faces_from_the_field_in_its_middle_eV": [1.61, 0.78], "k_mesh": [4, 4, 1], "largest_force_eV_per_angstrom": 0.054, "relaxation_settled": true, "thickest_mixed_layer_angstrom": 1.9, "contact_atoms": 90, "contact_atoms_over_3.6_angstrom_from_the_semiconductors": 47, "structure_from_the_learned_potential": {"lattice_angstrom": [[3.854, 7.707, 0.0], [-7.707, 3.854, 0.0], [0.354, -1.259, 37.382]], "species": ["Ta", "Ta", "Ta", "Ta", "Ta", "Ta", "Ta", "Ta", "Ni", "Ni", "Ni", "Ni", "Ni", "Ni", "Ni", "Ni", "Ni", "Ni", "Ni", "Ni", "Ni", "Ni", "Ni", "Ni", "P", "P", "P", "P", "P", "P", "Ta", "Ga", "Ga", "Ga", "Ga", "Ga", "P", "P", "P", "P", "P", "Ga", "Ga", "Ga", "Ga", "Ga", "P", "P", "P", "P", "P", "Ga", "Ga", "Ga", "Ga", "Ga", "P", "P", "P", "P", "P", "Ga", "Ga", "Ga", "Ga", "Ga", "P", "P", "P", "P", "P", "Ga", "Ga", "Ga", "Ga", "Ga", "P", "P", "P", "P", "P", "Ga", "Ga", "Ga", "Ga", "Ga", "P", "P", "P", "P", "P", "Ga", "Ga", "Ga", "Ga", "Ga", "P", "P", "P", "P", "P", "Ga", "Ga", "Ga", "Ga", "Ga", "Ni", "Ni", "Ni", "Ni", "P", "Ni", "Ni", "Ni", "Ni", "P", "Ni", "P", "P", "Ni", "P", "Ni", "Ni", "Ni", "Ni", "Ni", "Ni", "Ni", "Ta", "Ta", "Ta", "Ta", "Ta", "Ta", "Ta", "Ta", "Ni", "Ni", "Ni", "Ni", "Ni", "Ni", "Ni", "Ni", "Ni", "Ni", "Ni", "Ni", "Ni", "Ni", "Ni", "Ni", "Ta", "Ta", "Ta", "Ta", "Ta", "Ta", "Ta", "Ta", "Ni", "Ni", "Ni", "Ni", "Ni", "Ni", "Ni", "Ni", "Ni", "Ni", "Ni", "Ni", "Ni", "Ni", "Ni", "Ni"], "cartesian_positions_angstrom": [[0.33, 7.089, -14.216], [-2.669, 6.036, -14.209], [-3.488, 9.027, -14.2], [-0.776, 9.888, -14.19], [1.198, 4.122, -14.19], [-5.501, 5.193, -14.182], [-1.662, 3.24, -14.161], [3.096, 7.997, -14.164], [-0.681, 5.254, -12.916], [2.271, 5.945, -12.899], [-3.694, 4.013, -12.874], [-4.505, 7.2, -12.813], [0.207, 2.134, -12.783], [-6.478, 3.419, -12.837], [-2.666, 1.408, -12.713], [-1.644, 7.833, -12.786], [-2.725, 5.8, -11.537], [0.504, 6.949, -11.527], [3.099, 7.898, -11.386], [-0.964, 9.92, -11.528], [-1.576, 3.425, -11.439], [-3.431, 9.135, -11.468], [1.098, 4.14, -11.418], [-5.408, 5.347, -11.342], [2.332, 5.952, -10.698], [-3.741, 3.96, -10.671], [-0.703, 5.361, -10.64], [-4.158, 7.174, -10.584], [0.13, 2.087, -10.566], [0.59, 8.831, -10.508], [-1.684, 7.801, -10.162], [-2.56, 10.872, -10.036], [-1.701, 1.88, -8.964], [-5.759, 5.973, -8.941], [-1.832, 5.638, -8.564], [2.002, 5.834, -8.47], [-1.9, 7.801, -7.604], [-5.843, 3.938, -7.686], [-5.803, 7.708, -7.391], [-1.947, 3.695, -7.444], [1.969, 7.814, -7.385], [-0.033, 7.724, -6.124], [-3.947, 3.829, -6.179], [-3.792, 7.708, -6.129], [0.087, 0.013, -6.125], [-0.038, 3.844, -6.057], [-3.854, 1.927, -4.769], [-3.854, 5.781, -4.769], [-3.854, 9.634, -4.769], [0.0, 1.927, -4.769], [0.0, 5.781, -4.769], [1.927, 5.781, -3.406], [-1.927, 1.927, -3.406], [-1.927, 5.781, -3.406], [-1.927, 9.634, -3.406], [-5.781, 5.781, -3.406], [1.927, 7.708, -2.044], [-1.927, 3.854, -2.044], [-1.927, 7.708, -2.044], [-5.781, 3.854, -2.044], [1.927, 3.854, -2.044], [-3.854, 7.708, -0.681], [0.0, 0.0, -0.681], [0.0, 3.854, -0.681], [0.0, 7.708, -0.681], [-3.854, 3.854, -0.681], [-3.854, 9.634, 0.681], [0.0, 1.927, 0.681], [0.0, 5.781, 0.681], [0.0, 9.634, 0.681], [-3.854, 5.781, 0.681], [-1.927, 5.781, 2.044], [-1.927, 9.634, 2.044], [-5.781, 5.781, 2.044], [1.927, 5.781, 2.044], [-1.927, 1.927, 2.044], [-1.927, 7.708, 3.406], [-5.781, 3.854, 3.406], [1.927, 3.854, 3.406], [1.927, 7.708, 3.406], [-1.927, 3.854, 3.406], [0.0, 3.854, 4.769], [0.0, 7.708, 4.769], [-3.854, 3.854, 4.769], [-3.854, 7.708, 4.769], [-3.854, 11.561, 4.769], [0.044, 5.77, 6.125], [0.011, 9.622, 6.114], [-3.868, 5.79, 6.131], [-3.879, 9.632, 6.147], [-0.015, 1.939, 6.131], [-1.892, 5.746, 7.44], [-1.917, 9.604, 7.454], [-1.94, 1.918, 7.51], [-5.812, 5.83, 7.509], [1.931, 5.745, 7.585], [-5.685, 3.859, 8.748], [-2.001, 7.654, 8.792], [-1.991, 3.845, 8.845], [1.863, 7.717, 8.899], [1.89, 3.858, 9.005], [-7.591, 3.899, 10.006], [-3.873, 4.421, 10.231], [-3.772, 6.974, 10.258], [-0.258, 7.532, 10.296], [-0.222, 3.954, 10.368], [1.85, 8.016, 11.224], [1.989, 4.18, 11.321], [-3.67, 2.302, 11.436], [0.149, 1.684, 11.643], [-1.913, 9.668, 11.763], [-0.082, 5.74, 11.95], [-3.778, 10.688, 12.26], [-2.426, 4.378, 12.324], [-3.161, 7.988, 12.434], [-1.738, 2.254, 12.482], [-5.224, 4.055, 12.52], [1.918, 6.151, 12.592], [-5.827, 6.269, 12.641], [-0.621, 8.068, 12.795], [-1.834, 6.304, 13.156], [-0.061, 3.577, 13.287], [1.679, 8.087, 13.677], [-5.178, 8.268, 13.723], [-4.069, 5.904, 13.787], [-3.462, 2.702, 13.875], [-7.217, 4.832, 13.93], [-2.158, 9.727, 13.954], [0.471, 5.827, 14.823], [-4.321, 10.521, 15.089], [-2.194, 4.771, 15.138], [-5.161, 3.941, 15.228], [-3.118, 7.706, 15.21], [-1.307, 2.09, 15.251], [-6.184, 6.722, 15.295], [-0.342, 8.59, 15.336], [1.675, 7.823, 16.519], [-5.217, 8.604, 16.463], [-2.289, 9.796, 16.545], [-1.328, 6.603, 16.606], [-0.225, 4.064, 16.59], [-7.218, 4.673, 16.529], [-4.113, 5.874, 16.54], [-3.349, 2.825, 16.57], [-0.425, 8.596, 17.882], [0.733, 5.942, 17.835], [-4.292, 10.494, 17.857], [-3.172, 7.821, 17.841], [-2.319, 4.69, 17.857], [-1.264, 2.094, 17.84], [-6.174, 6.628, 17.85], [-5.154, 4.003, 17.865], [-2.276, 9.711, 19.196], [-1.31, 6.694, 19.205], [1.589, 7.792, 19.196], [-5.172, 8.626, 19.178], [-4.168, 5.842, 19.193], [-3.281, 2.866, 19.21], [-0.316, 3.926, 19.21], [-7.134, 4.789, 19.201], [-0.455, 8.589, 20.561], [0.738, 5.891, 20.552], [-4.315, 10.526, 20.561], [-3.127, 7.817, 20.546], [-2.353, 4.719, 20.555], [-1.261, 2.055, 20.559], [-6.187, 6.645, 20.551], [-5.112, 4.002, 20.562], [-2.273, 9.815, 21.843], [-1.309, 6.6, 21.849], [1.589, 7.866, 21.878], [-5.149, 8.541, 21.856], [-4.154, 5.939, 21.868], [-3.306, 2.779, 21.868], [-0.302, 3.985, 21.846], [-7.159, 4.727, 21.885]]}, "structure_relaxed_in_r2scan": {"lattice_angstrom": [[3.854, 7.707, 0.0], [-7.707, 3.854, 0.0], [0.321, -1.256, 37.399]], "species": ["Ta", "Ta", "Ta", "Ta", "Ta", "Ta", "Ta", "Ta", "Ni", "Ni", "Ni", "Ni", "Ni", "Ni", "Ni", "Ni", "Ni", "Ni", "Ni", "Ni", "Ni", "Ni", "Ni", "Ni", "P", "P", "P", "P", "P", "P", "Ta", "Ga", "Ga", "Ga", "Ga", "Ga", "P", "P", "P", "P", "P", "Ga", "Ga", "Ga", "Ga", "Ga", "P", "P", "P", "P", "P", "Ga", "Ga", "Ga", "Ga", "Ga", "P", "P", "P", "P", "P", "Ga", "Ga", "Ga", "Ga", "Ga", "P", "P", "P", "P", "P", "Ga", "Ga", "Ga", "Ga", "Ga", "P", "P", "P", "P", "P", "Ga", "Ga", "Ga", "Ga", "Ga", "P", "P", "P", "P", "P", "Ga", "Ga", "Ga", "Ga", "Ga", "P", "P", "P", "P", "P", "Ga", "Ga", "Ga", "Ga", "Ga", "Ni", "Ni", "Ni", "Ni", "P", "Ni", "Ni", "Ni", "Ni", "P", "Ni", "P", "P", "Ni", "P", "Ni", "Ni", "Ni", "Ni", "Ni", "Ni", "Ni", "Ta", "Ta", "Ta", "Ta", "Ta", "Ta", "Ta", "Ta", "Ni", "Ni", "Ni", "Ni", "Ni", "Ni", "Ni", "Ni", "Ni", "Ni", "Ni", "Ni", "Ni", "Ni", "Ni", "Ni", "Ta", "Ta", "Ta", "Ta", "Ta", "Ta", "Ta", "Ta", "Ni", "Ni", "Ni", "Ni", "Ni", "Ni", "Ni", "Ni", "Ni", "Ni", "Ni", "Ni", "Ni", "Ni", "Ni", "Ni"], "cartesian_positions_angstrom": [[0.349, 7.117, -14.215], [-2.628, 6.066, -14.194], [-3.498, 8.992, -14.217], [-0.703, 9.892, -14.192], [1.232, 4.14, -14.182], [-5.493, 5.146, -14.177], [-1.626, 3.246, -14.155], [3.146, 8.018, -14.171], [-0.641, 5.287, -12.877], [2.28, 6.009, -12.909], [-3.619, 4.053, -12.862], [-4.531, 7.108, -12.776], [0.244, 2.186, -12.761], [-6.458, 3.287, -12.932], [-2.603, 1.419, -12.644], [-1.614, 7.888, -12.779], [-2.693, 5.848, -11.487], [0.545, 7.026, -11.503], [3.315, 7.832, -11.39], [-0.95, 9.994, -11.515], [-1.529, 3.483, -11.417], [-3.427, 9.106, -11.476], [1.143, 4.203, -11.392], [-5.459, 5.117, -11.358], [2.358, 5.985, -10.716], [-3.665, 3.978, -10.646], [-0.636, 5.43, -10.629], [-4.227, 7.176, -10.586], [0.094, 2.065, -10.536], [0.513, 8.884, -10.454], [-1.687, 7.811, -10.138], [-2.529, 10.746, -9.944], [-1.727, 1.884, -8.952], [-5.777, 5.999, -8.982], [-2.184, 5.545, -8.766], [1.962, 5.836, -8.494], [-1.92, 7.739, -7.62], [-5.827, 3.954, -7.689], [-5.808, 7.707, -7.394], [-1.947, 3.706, -7.45], [1.959, 7.809, -7.384], [-0.05, 7.718, -6.138], [-3.95, 3.825, -6.178], [-3.797, 7.705, -6.134], [0.095, 0.012, -6.134], [-0.042, 3.854, -6.071], [-3.854, 1.927, -4.769], [-3.854, 5.781, -4.769], [-3.854, 9.634, -4.769], [0.0, 1.927, -4.769], [0.0, 5.781, -4.769], [1.927, 5.781, -3.406], [-1.927, 1.927, -3.406], [-1.927, 5.781, -3.406], [-1.927, 9.634, -3.406], [-5.781, 5.781, -3.406], [1.927, 7.708, -2.044], [-1.927, 3.854, -2.044], [-1.927, 7.708, -2.044], [-5.781, 3.854, -2.044], [1.927, 3.854, -2.044], [-3.854, 7.708, -0.681], [0.0, 0.0, -0.681], [0.0, 3.854, -0.681], [0.0, 7.708, -0.681], [-3.854, 3.854, -0.681], [-3.854, 9.634, 0.681], [0.0, 1.927, 0.681], [0.0, 5.781, 0.681], [0.0, 9.634, 0.681], [-3.854, 5.781, 0.681], [-1.927, 5.781, 2.044], [-1.927, 9.634, 2.044], [-5.781, 5.781, 2.044], [1.927, 5.781, 2.044], [-1.927, 1.927, 2.044], [-1.927, 7.708, 3.406], [-5.781, 3.854, 3.406], [1.927, 3.854, 3.406], [1.927, 7.708, 3.406], [-1.927, 3.854, 3.406], [0.0, 3.854, 4.769], [0.0, 7.708, 4.769], [-3.854, 3.854, 4.769], [-3.854, 7.708, 4.769], [-3.854, 11.561, 4.769], [0.039, 5.772, 6.117], [0.006, 9.623, 6.111], [-3.864, 5.788, 6.134], [-3.87, 9.634, 6.136], [-0.02, 1.937, 6.128], [-1.889, 5.737, 7.451], [-1.919, 9.614, 7.461], [-1.945, 1.919, 7.507], [-5.816, 5.821, 7.509], [1.932, 5.743, 7.558], [-5.681, 3.858, 8.771], [-1.996, 7.663, 8.794], [-1.988, 3.836, 8.852], [1.873, 7.699, 8.864], [1.887, 3.87, 8.979], [-7.597, 3.833, 10.016], [-3.861, 4.443, 10.262], [-3.817, 6.984, 10.191], [-0.232, 7.637, 10.274], [-0.228, 3.886, 10.384], [1.878, 7.983, 11.203], [1.964, 4.212, 11.317], [-3.674, 2.266, 11.39], [0.172, 1.63, 11.657], [-1.903, 9.676, 11.783], [-0.099, 5.746, 11.909], [-3.784, 10.639, 12.324], [-2.396, 4.336, 12.368], [-3.141, 7.975, 12.421], [-1.73, 2.228, 12.422], [-5.205, 4.039, 12.542], [1.873, 6.156, 12.616], [-5.798, 6.271, 12.626], [-0.606, 8.062, 12.797], [-1.827, 6.299, 13.12], [-0.054, 3.549, 13.247], [1.714, 8.107, 13.664], [-5.133, 8.279, 13.703], [-4.038, 5.947, 13.804], [-3.421, 2.669, 13.88], [-7.174, 4.85, 13.956], [-2.141, 9.674, 13.981], [0.446, 5.851, 14.814], [-4.336, 10.534, 15.099], [-2.168, 4.801, 15.133], [-5.147, 3.926, 15.232], [-3.132, 7.72, 15.25], [-1.294, 2.102, 15.257], [-6.184, 6.773, 15.309], [-0.31, 8.547, 15.349], [1.689, 7.837, 16.549], [-5.206, 8.649, 16.477], [-2.292, 9.757, 16.539], [-1.367, 6.647, 16.638], [-0.253, 4.048, 16.61], [-7.192, 4.705, 16.532], [-4.14, 5.829, 16.535], [-3.32, 2.851, 16.564], [-0.398, 8.636, 17.89], [0.716, 5.946, 17.808], [-4.248, 10.529, 17.86], [-3.236, 7.796, 17.852], [-2.324, 4.728, 17.862], [-1.273, 2.078, 17.857], [-6.153, 6.661, 17.867], [-5.173, 3.94, 17.873], [-2.285, 9.678, 19.214], [-1.313, 6.717, 19.221], [1.594, 7.79, 19.215], [-5.187, 8.657, 19.199], [-4.186, 5.818, 19.214], [-3.27, 2.884, 19.234], [-0.318, 3.938, 19.231], [-7.129, 4.81, 19.222], [-0.41, 8.624, 20.579], [0.702, 5.891, 20.578], [-4.271, 10.56, 20.576], [-3.189, 7.755, 20.559], [-2.327, 4.76, 20.584], [-1.274, 2.059, 20.588], [-6.168, 6.694, 20.58], [-5.156, 3.939, 20.577], [-2.288, 9.728, 21.853], [-1.314, 6.658, 21.856], [1.609, 7.849, 21.869], [-5.156, 8.599, 21.868], [-4.195, 5.854, 21.886], [-3.29, 2.835, 21.887], [-0.316, 3.98, 21.879], [-7.136, 4.78, 21.892]]}}, {"contact_face": "(112)", "contact_strains_percent": [-3.1, -4.3], "area_angstrom2": 74.3, "formula": "Ga39Ni56P45Ta24", "electron_barrier_eV": 1.21, "hole_barrier_eV": 1.02, "interface_energy_J_per_m2": 0.63, "rough_electron_barriers_at_the_semiconductors_upper_and_lower_faces_from_the_field_in_its_middle_eV": [1.35, 1.07], "depth_of_the_deepest_atom_whose_bonding_differs_from_the_bulks_angstrom": 4.1, "k_mesh": [4, 4, 1], "largest_force_eV_per_angstrom": 0.063, "relaxation_settled": true, "thickest_mixed_layer_angstrom": 2.5, "contact_atoms": 80, "contact_atoms_over_3.6_angstrom_from_the_semiconductors": 41, "structure_from_the_learned_potential": {"lattice_angstrom": [[3.854, 7.707, 0.0], [-7.707, 3.854, 0.0], [2.741, -3.442, 35.383]], "species": ["Ni", "Ni", "Ni", "Ni", "Ni", "Ni", "Ni", "Ni", "Ta", "Ta", "Ta", "Ni", "Ni", "Ni", "Ta", "Ni", "Ni", "Ni", "P", "P", "P", "P", "P", "Ni", "Ni", "Ni", "Ga", "Ga", "Ga", "Ga", "Ga", "P", "P", "P", "P", "P", "Ga", "Ga", "Ga", "Ga", "Ga", "P", "P", "P", "P", "P", "Ga", "Ga", "Ga", "Ga", "Ga", "P", "P", "P", "P", "P", "Ga", "Ga", "Ga", "Ga", "Ga", "P", "P", "P", "P", "P", "Ga", "Ga", "Ga", "Ga", "Ga", "P", "P", "P", "P", "P", "Ga", "Ga", "Ga", "Ga", "Ga", "P", "P", "P", "P", "P", "Ga", "Ga", "Ga", "Ga", "Ga", "P", "P", "P", "P", "P", "Ga", "Ga", "Ga", "Ga", "Ni", "Ni", "Ni", "P", "P", "P", "Ni", "Ni", "Ni", "Ta", "P", "Ni", "Ni", "P", "Ta", "Ta", "Ta", "Ni", "Ni", "Ni", "Ni", "Ni", "Ni", "Ni", "Ta", "Ta", "Ta", "Ta", "Ni", "Ni", "Ni", "Ni", "Ni", "Ni", "Ni", "Ni", "Ta", "Ta", "Ta", "Ta", "Ni", "Ni", "Ni", "Ni", "Ni", "Ni", "Ni", "Ni", "Ta", "Ta", "Ta", "Ta", "Ni", "Ni", "Ni", "Ni", "Ni", "Ni", "Ni", "Ni", "Ta", "Ta", "Ta", "Ta"], "cartesian_positions_angstrom": [[-0.024, 3.432, -13.557], [1.964, 7.399, -13.569], [-2.033, 9.033, -13.417], [-3.9, 5.211, -13.378], [-0.05, 6.052, -13.074], [-2.158, 2.248, -13.382], [-6.297, 3.694, -13.14], [-4.125, 7.618, -12.949], [0.164, 8.46, -12.166], [-5.977, 5.979, -12.09], [-1.824, 4.398, -12.011], [-0.766, 1.067, -11.767], [-1.893, 7.067, -11.71], [-4.158, 3.4, -11.697], [2.806, 6.171, -11.573], [0.904, 4.491, -11.587], [-2.144, 9.444, -10.96], [-3.738, 5.8, -10.871], [-6.744, 3.754, -10.975], [-0.207, 2.892, -10.523], [-3.744, 7.955, -10.804], [0.034, 6.314, -10.713], [-3.813, 1.954, -9.987], [1.438, 7.834, -9.882], [-5.64, 7.288, -9.77], [-2.848, 3.871, -9.586], [-5.26, 4.996, -9.335], [-1.903, 5.97, -9.187], [2.134, 5.74, -8.917], [-1.467, 2.019, -8.713], [-1.834, 9.499, -8.594], [1.908, 7.709, -7.531], [-5.756, 7.661, -7.573], [-1.95, 3.964, -7.502], [-1.941, 7.546, -7.447], [-5.784, 3.782, -7.43], [-0.004, 7.705, -6.116], [-3.838, 3.853, -6.095], [-3.904, 7.693, -6.142], [-0.025, 0.008, -6.118], [0.048, 3.879, -6.189], [-3.854, 1.927, -4.769], [-3.854, 5.781, -4.769], [-3.854, 9.634, -4.769], [0.0, 1.927, -4.769], [0.0, 5.781, -4.769], [1.927, 5.781, -3.406], [-1.927, 1.927, -3.406], [-1.927, 5.781, -3.406], [-1.927, 9.634, -3.406], [-5.781, 5.781, -3.406], [1.927, 7.708, -2.044], [-1.927, 3.854, -2.044], [-1.927, 7.708, -2.044], [-5.781, 3.854, -2.044], [1.927, 3.854, -2.044], [-3.854, 7.708, -0.681], [0.0, 0.0, -0.681], [0.0, 3.854, -0.681], [0.0, 7.708, -0.681], [-3.854, 3.854, -0.681], [-3.854, 9.634, 0.681], [0.0, 1.927, 0.681], [0.0, 5.781, 0.681], [0.0, 9.634, 0.681], [-3.854, 5.781, 0.681], [-1.927, 5.781, 2.044], [-1.927, 9.634, 2.044], [-5.781, 5.781, 2.044], [1.927, 5.781, 2.044], [-1.927, 1.927, 2.044], [-1.927, 7.708, 3.406], [-5.781, 3.854, 3.406], [1.927, 3.854, 3.406], [1.927, 7.708, 3.406], [-1.927, 3.854, 3.406], [0.0, 3.854, 4.769], [0.0, 7.708, 4.769], [-3.854, 3.854, 4.769], [-3.854, 7.708, 4.769], [-3.854, 11.561, 4.769], [0.019, 5.784, 6.085], [0.001, 9.633, 6.154], [-3.793, 5.783, 6.139], [-3.899, 9.629, 6.12], [-0.01, 1.926, 6.16], [-1.978, 9.564, 7.443], [-5.731, 5.843, 7.463], [1.891, 5.721, 7.496], [-1.825, 5.777, 7.499], [-1.941, 1.98, 7.568], [-5.737, 3.813, 8.77], [-2.022, 7.681, 8.863], [1.775, 7.648, 8.883], [-1.73, 3.927, 8.956], [1.711, 3.843, 8.933], [-0.019, 0.233, 9.958], [-3.718, 4.571, 9.967], [-4.01, 7.208, 10.159], [-0.194, 8.125, 10.262], [2.577, 5.594, 10.381], [-0.032, 3.664, 10.377], [-5.175, 2.863, 10.801], [-3.303, 9.91, 11.538], [-0.653, 1.913, 11.602], [0.895, 5.145, 11.747], [-4.245, 5.637, 12.051], [-2.841, 1.481, 12.041], [-0.287, 6.903, 12.322], [-1.499, 4.359, 12.443], [-3.806, 3.457, 12.379], [-4.17, 8.168, 12.563], [-6.806, 4.385, 12.425], [-2.465, 6.714, 12.832], [2.383, 7.055, 12.801], [1.218, 3.005, 13.165], [-1.41, 9.076, 12.992], [-1.083, 1.659, 13.802], [0.82, 5.484, 14.013], [-4.949, 4.118, 14.074], [-4.132, 6.407, 14.44], [0.571, 8.075, 14.292], [-3.234, 10.228, 14.153], [-0.927, 3.914, 14.744], [-1.266, 6.525, 15.06], [-4.822, 8.597, 15.145], [-3.08, 2.753, 14.975], [-6.908, 4.808, 15.232], [2.539, 7.281, 15.401], [-1.389, 9.102, 15.489], [1.024, 3.359, 15.911], [-3.027, 4.982, 16.009], [-2.992, 7.532, 16.595], [0.866, 5.775, 16.511], [-5.014, 3.644, 16.545], [-1.11, 1.864, 16.512], [-1.065, 4.27, 17.239], [-4.94, 6.113, 17.176], [0.603, 8.209, 16.911], [-3.238, 10.104, 16.938], [-5.013, 8.553, 17.863], [-1.084, 6.692, 17.95], [-6.923, 4.698, 17.945], [-3.054, 2.856, 17.843], [-3.047, 5.267, 18.542], [0.768, 3.259, 18.506], [-1.344, 9.196, 18.158], [2.486, 7.248, 18.094], [-1.185, 1.839, 19.158], [-4.995, 3.789, 19.173], [0.793, 5.708, 19.173], [-3.087, 7.668, 19.17], [-5.063, 6.22, 19.772], [-1.195, 4.297, 19.81], [-3.37, 10.173, 19.475], [0.542, 8.248, 19.493], [-2.991, 2.796, 20.684], [-6.955, 4.712, 20.601], [-1.103, 6.685, 20.586], [-5.002, 8.593, 20.625], [2.404, 7.264, 21.012], [-1.306, 9.238, 20.918], [0.658, 3.289, 21.138], [-3.119, 5.31, 21.174]]}, "structure_relaxed_in_r2scan": {"lattice_angstrom": [[3.854, 7.707, 0.0], [-7.707, 3.854, 0.0], [2.824, -3.532, 35.41]], "species": ["Ni", "Ni", "Ni", "Ni", "Ni", "Ni", "Ni", "Ni", "Ta", "Ta", "Ta", "Ni", "Ni", "Ni", "Ta", "Ni", "Ni", "Ni", "P", "P", "P", "P", "P", "Ni", "Ni", "Ni", "Ga", "Ga", "Ga", "Ga", "Ga", "P", "P", "P", "P", "P", "Ga", "Ga", "Ga", "Ga", "Ga", "P", "P", "P", "P", "P", "Ga", "Ga", "Ga", "Ga", "Ga", "P", "P", "P", "P", "P", "Ga", "Ga", "Ga", "Ga", "Ga", "P", "P", "P", "P", "P", "Ga", "Ga", "Ga", "Ga", "Ga", "P", "P", "P", "P", "P", "Ga", "Ga", "Ga", "Ga", "Ga", "P", "P", "P", "P", "P", "Ga", "Ga", "Ga", "Ga", "Ga", "P", "P", "P", "P", "P", "Ga", "Ga", "Ga", "Ga", "Ni", "Ni", "Ni", "P", "P", "P", "Ni", "Ni", "Ni", "Ta", "P", "Ni", "Ni", "P", "Ta", "Ta", "Ta", "Ni", "Ni", "Ni", "Ni", "Ni", "Ni", "Ni", "Ta", "Ta", "Ta", "Ta", "Ni", "Ni", "Ni", "Ni", "Ni", "Ni", "Ni", "Ni", "Ta", "Ta", "Ta", "Ta", "Ni", "Ni", "Ni", "Ni", "Ni", "Ni", "Ni", "Ni", "Ta", "Ta", "Ta", "Ta", "Ni", "Ni", "Ni", "Ni", "Ni", "Ni", "Ni", "Ni", "Ta", "Ta", "Ta", "Ta"], "cartesian_positions_angstrom": [[-0.036, 3.45, -13.308], [1.742, 7.526, -13.697], [-2.155, 9.189, -13.443], [-3.906, 5.321, -13.321], [-0.176, 6.001, -13.064], [-2.209, 2.32, -13.285], [-6.217, 3.912, -13.174], [-4.192, 7.754, -13.058], [-0.01, 8.506, -12.234], [-5.906, 6.126, -12.049], [-1.907, 4.474, -11.901], [-0.7, 1.178, -11.761], [-2.103, 7.123, -11.796], [-4.231, 3.47, -11.69], [3.31, 6.358, -12.22], [1.413, 4.865, -11.57], [-2.226, 9.453, -10.935], [-3.765, 5.82, -10.717], [-6.649, 3.864, -10.945], [-0.122, 3.095, -10.622], [-3.99, 8.001, -10.858], [-0.129, 6.381, -10.821], [-3.844, 1.962, -10.075], [1.401, 7.788, -9.949], [-5.758, 7.288, -9.667], [-3.051, 3.868, -9.411], [-5.325, 5.068, -9.206], [-1.916, 5.932, -9.167], [1.895, 5.7, -9.001], [-1.471, 2.033, -8.92], [-1.838, 9.501, -8.612], [1.929, 7.719, -7.642], [-5.775, 7.676, -7.507], [-1.879, 3.919, -7.513], [-1.922, 7.543, -7.459], [-5.765, 3.751, -7.382], [0.04, 7.695, -6.152], [-3.782, 3.848, -6.099], [-3.886, 7.697, -6.139], [-0.046, 0.001, -6.143], [0.048, 3.873, -6.148], [-3.854, 1.927, -4.769], [-3.854, 5.781, -4.769], [-3.854, 9.634, -4.769], [0.0, 1.927, -4.769], [0.0, 5.781, -4.769], [1.927, 5.781, -3.406], [-1.927, 1.927, -3.406], [-1.927, 5.781, -3.406], [-1.927, 9.634, -3.406], [-5.781, 5.781, -3.406], [1.927, 7.708, -2.044], [-1.927, 3.854, -2.044], [-1.927, 7.708, -2.044], [-5.781, 3.854, -2.044], [1.927, 3.854, -2.044], [-3.854, 7.708, -0.681], [0.0, 0.0, -0.681], [0.0, 3.854, -0.681], [0.0, 7.708, -0.681], [-3.854, 3.854, -0.681], [-3.854, 9.634, 0.681], [0.0, 1.927, 0.681], [0.0, 5.781, 0.681], [0.0, 9.634, 0.681], [-3.854, 5.781, 0.681], [-1.927, 5.781, 2.044], [-1.927, 9.634, 2.044], [-5.781, 5.781, 2.044], [1.927, 5.781, 2.044], [-1.927, 1.927, 2.044], [-1.927, 7.708, 3.406], [-5.781, 3.854, 3.406], [1.927, 3.854, 3.406], [1.927, 7.708, 3.406], [-1.927, 3.854, 3.406], [0.0, 3.854, 4.769], [0.0, 7.708, 4.769], [-3.854, 3.854, 4.769], [-3.854, 7.708, 4.769], [-3.854, 11.561, 4.769], [0.005, 5.783, 6.087], [-0.0, 9.631, 6.157], [-3.807, 5.779, 6.133], [-3.895, 9.629, 6.112], [-0.006, 1.924, 6.167], [-1.985, 9.566, 7.449], [-5.733, 5.838, 7.48], [1.89, 5.713, 7.478], [-1.85, 5.768, 7.499], [-1.938, 1.968, 7.58], [-5.774, 3.796, 8.798], [-2.053, 7.678, 8.859], [1.746, 7.621, 8.884], [-1.767, 3.93, 8.969], [1.703, 3.853, 8.931], [-0.047, 0.243, 9.966], [-3.763, 4.583, 9.966], [-4.033, 7.251, 10.18], [-0.224, 8.135, 10.253], [2.612, 5.73, 10.392], [-0.059, 3.735, 10.376], [-5.099, 2.818, 10.827], [-3.257, 9.949, 11.588], [-0.632, 1.934, 11.581], [0.92, 5.227, 11.72], [-4.269, 5.657, 12.046], [-2.828, 1.499, 11.99], [-0.302, 6.952, 12.32], [-1.505, 4.489, 12.392], [-3.749, 3.486, 12.408], [-4.169, 8.195, 12.553], [-6.762, 4.402, 12.422], [-2.512, 6.753, 12.892], [2.405, 7.11, 12.789], [1.172, 3.074, 13.066], [-1.358, 9.091, 13.012], [-1.067, 1.705, 13.784], [0.848, 5.535, 13.977], [-4.966, 3.881, 14.112], [-4.344, 6.38, 14.409], [0.628, 8.104, 14.343], [-3.241, 10.209, 14.129], [-0.91, 3.964, 14.674], [-1.269, 6.576, 15.033], [-4.826, 8.614, 15.112], [-3.015, 2.787, 15.051], [-6.882, 4.832, 15.164], [2.594, 7.283, 15.437], [-1.345, 9.171, 15.517], [1.019, 3.344, 15.829], [-3.007, 5.08, 15.992], [-2.995, 7.621, 16.556], [0.818, 5.75, 16.452], [-4.975, 3.705, 16.586], [-1.081, 1.835, 16.539], [-1.071, 4.254, 17.19], [-4.952, 6.156, 17.155], [0.629, 8.178, 16.948], [-3.193, 10.153, 16.977], [-5.007, 8.609, 17.827], [-1.131, 6.672, 17.887], [-6.885, 4.741, 17.99], [-3.039, 2.813, 17.874], [-3.074, 5.239, 18.512], [0.787, 3.318, 18.498], [-1.312, 9.167, 18.212], [2.54, 7.267, 18.166], [-1.152, 1.836, 19.185], [-4.99, 3.764, 19.195], [0.761, 5.76, 19.138], [-3.103, 7.686, 19.128], [-5.069, 6.223, 19.764], [-1.209, 4.296, 19.783], [-3.296, 10.163, 19.573], [0.586, 8.248, 19.566], [-2.98, 2.762, 20.742], [-6.856, 4.721, 20.717], [-1.153, 6.715, 20.589], [-5.09, 8.639, 20.498], [2.486, 7.255, 21.054], [-1.291, 9.218, 21.002], [0.687, 3.327, 21.114], [-3.183, 5.27, 21.099]]}}], "notes_on_the_results": {"notes": ["in cells 1, 2, 3 and 4 the two interfaces together are rich in the semiconductor's anions, as the search could choose among a face's endings and add atoms; a real contact with fewer to draw on could have another barrier", "the chemical potentials given are in the middle of the range that the two crystals allow; the search could add or remove atoms at those, as if from a reservoir, and the interface energy includes what that gained; had the two crystals been their only source, with pure elements left over, the same cells would give about 1.4 J/m², or less if those elements reacted in turn", "in 2 of its 4 cells the two crystals have mixed, so the interface isn't abrupt: the barrier there is that of the mixed layer found, and not of the contact's own crystal and face, and the interface energy includes the heat of that reaction, as far as this thin cell and short search let it go"]}, "run_times": ["structure search with the learned potential PET-MAD, 4 runs (164 to 195 atoms): 859 to 883 s each on 16 vCPUs (AMD EPYC).", "r²SCAN relaxation in our DFT code, 4 runs (164 to 195 atoms): 284 to 438 s each on 16 vCPUs (AMD EPYC).", "r²SCAN single point in our DFT code (194 atoms): 2,858 s on 16 vCPUs (AMD EPYC).", "r²SCAN single point in our DFT code, 2 runs (164 to 195 atoms): 315 to 579 s each on 16 vCPUs (AMD EPYC, Intel Xeon).", "r²SCAN single point in our DFT code (176 atoms): 222 s on 60 vCPUs (AMD EPYC)."]}